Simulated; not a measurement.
{"formula": "Al2(AsO4)(OH)3", "space_group": "C2/m", "property": "spin–orbit splittings at the band edges", "method": {"name": "r²SCAN with spin–orbit coupling", "program": "dft", "known_error": "In our tests on 11 semiconductors with no atom heavier than tellurium, r²SCAN's split-off energies were typically 5% under the measured ones (in Carrier and Wei, arXiv:cond-mat/0403409), while its gaps are usually too narrow, and its spin splittings have had only one test against measurement (Sakano et al., arXiv:1205.3005)."}, "notes": ["The bands, and so the gap, were made self-consistent with spin–orbit coupling, with no atom moved.", "The crystal has an inversion, which with time reversal keeps every level twofold, so no band's spins are split.", "The remaining notes are on the crystal's structure and ground state.", "The gap in r²SCAN is typically 20 to 30% too narrow, by our tests."], "structure": {"cell": {"a": 13.493, "b": 8.218, "c": 5.179, "beta": 112.55}, "sites": [["Al", "4g", 0, 0.1937, 0], ["Al", "4i", 0.1814, 0, 0.9687], ["H", "4i", 0.1294, 0, 0.3899], ["H", "8j", 0.0997, 0.2428, 0.6809], ["As", "4i", 0.3485, 0, 0.6196], ["O", "4i", 0.0857, 0, 0.1896], ["O", "4i", 0.241, 0, 0.7081], ["O", "4i", 0.3013, 0, 0.2678], ["O", "8j", 0.0781, 0.3307, 0.2883], ["O", "8j", 0.1019, 0.1781, 0.8387]], "relaxed_in": "r²SCAN", "starting_structure": "a guess, made by putting other elements into another crystal's structure, and relaxing or resizing it with learned potentials"}, "values": {"r²SCAN_gap_without_the_coupling_eV": 5.09, "r²SCAN_gap_with_the_coupling_eV": 5.09, "valence_top_at": "Γ", "conduction_bottom_at": "Γ", "valence_spin_splitting_meV": 0, "valence_spin_splitting_coefficient_α_eV_Å": 0, "conduction_spin_splitting_meV": 0, "conduction_spin_splitting_coefficient_α_eV_Å": 0}, "ground_state": {"method": "r²SCAN", "program": "dft", "energy_above_hull_meV_per_atom": 0, "magnetic_order": "none"}, "notes_on_the_results": {"notes": ["Without the coupling, neither edge is a threefold level that lies clear of the other bands, so no split-off energy is given."]}, "run_times": {"this_property": ["r²SCAN+SOC single point with band energies (26 atoms, 36 k-points, with a search for the band edges over many further k-points): 9 s on 16 vCPUs (AMD EPYC)."]}}